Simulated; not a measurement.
{"series": "Hf0.5Zr0.5O2 with 4 X on cation sites and 2 W on cation sites, in a cell of 32 formula units, stress-free", "what_changes": "the element X", "about": "These values are gathered from the members' own records, and the series may have further members that aren't given here. A pair of members is compared in the methods that have both. The methods disagree on it if two put it in opposite orders, each by more than any stated margin, and it's otherwise too close to tell if one is within that margin. Signs are counted likewise. A percentage is null where the mean size is within the margin. Agreement between methods doesn't show that they're right.", "quantities": [{"quantity": "the monoclinic (P2₁/c) phase's energy over the polar phase's, in meV per formula unit", "methods_and_checks": ["DFT, from structures that the learned potential PET-MAD proposed. Each semilocal functional has its own relaxations, and any other method is a single point on those of r²SCAN+rVV10. The nearest checks against measurements follow, for r²SCAN+rVV10. The tetragonal phase's energy over the monoclinic's at 0 K, against the heats of that change in hot HfO2 and ZrO2: 28% too high on 2 values (mark 30%); the change is 98% off. This missed our marks. Whether the dopants with which one lab found a high remanent polarisation (Y, La, Sr, Ba, Nd, Sm and Er) favour polar over monoclinic HfO2, at 6.25%, more than those with a low one (Al, Ga, In, Mg, Co and Ni): 42 of 42 pairs go the right way. This met our marks. The order within either group wasn't tested. Which way HfO2's phases move with more Y, Sr, Ba, Mg or Ce, against experiment: 5 of 6 go the right way. This met our marks. The wrong one is Mg's."], "members": [{"member": "Al", "note": "The polar phase isn't kept in r²SCAN.", "PBEsol": -68.3, "HSE06": -79.0}, {"member": "Sc", "r²SCAN+rVV10": -46.6, "PBEsol": -63.5, "LDA": -54.2, "HSE06": -69.3}, {"member": "Y", "r²SCAN+rVV10": -29.7, "r²SCAN": -43.3, "PBEsol": -47.9, "LDA": -38.3, "HSE06": -52.3}, {"member": "La", "note": "Its own record lists a doubt. The cell that is listed as the monoclinic phase is strongly distorted, and lies 41% of the way to the tetragonal phase.", "r²SCAN": -45.1, "PBEsol": -34.6, "LDA": -17.1, "HSE06": -56.6}]}, {"quantity": "the tetragonal (P4₂/nmc) phase's energy over the polar phase's, in meV per formula unit", "methods_and_checks": ["DFT, from structures that the learned potential PET-MAD proposed. Each semilocal functional has its own relaxations, and any other method is a single point on those of r²SCAN+rVV10. The nearest checks against measurements follow, for r²SCAN+rVV10. The tetragonal phase's energy over the monoclinic's at 0 K, against the heats of that change in hot HfO2 and ZrO2: 28% too high on 2 values (mark 30%); the change is 98% off. This missed our marks. Whether the dopants with which one lab found a high remanent polarisation (Y, La, Sr, Ba, Nd, Sm and Er) favour polar over monoclinic HfO2, at 6.25%, more than those with a low one (Al, Ga, In, Mg, Co and Ni): 42 of 42 pairs go the right way. This met our marks. The order within either group wasn't tested. Which way HfO2's phases move with more Y, Sr, Ba, Mg or Ce, against experiment: 5 of 6 go the right way. This met our marks. The wrong one is Mg's."], "members": [{"member": "Al", "note": "The polar phase isn't kept in r²SCAN. Its own record lists a doubt. The cell that is listed as tetragonal is so only on average. It has distorted with the cell's own period, and only 50% of the Hf and Zr that could have eight bonds keep them. An undistorted tetragonal phase would lie higher.", "PBEsol": -45.2, "HSE06": -51.7}, {"member": "Sc", "note": "Its own record lists a doubt. The cell that is listed as tetragonal is so only on average. It has distorted with the cell's own period, and only 65% of the Hf and Zr that could have eight bonds keep them. An undistorted tetragonal phase would lie higher. In r²SCAN, the tetragonal phase relaxed to a structure nearer to the polar phase.", "r²SCAN+rVV10": 15.0, "PBEsol": 14.7, "LDA": 10.8, "HSE06": 7.3}, {"member": "Y", "note": "Its own record lists a doubt. The cell that is listed as tetragonal is so only on average. It has distorted with the cell's own period, and only 50% of the Hf and Zr that could have eight bonds keep them. An undistorted tetragonal phase would lie higher.", "r²SCAN+rVV10": -10.3, "r²SCAN": -13.3, "PBEsol": -8.4, "LDA": -16.8, "HSE06": -14.9}, {"member": "La", "note": "Its own record lists a doubt. The cell that is listed as tetragonal is so only on average. It has distorted with the cell's own period, and only 27% of the Hf and Zr that could have eight bonds keep them. An undistorted tetragonal phase would lie higher.", "r²SCAN+rVV10": -36.0, "r²SCAN": -41.1, "PBEsol": -34.4, "LDA": -34.4, "HSE06": -43.4}]}, {"quantity": "the polar phase's gap, in eV", "methods_and_checks": ["DFT, from structures that the learned potential PET-MAD proposed. Each semilocal functional has its own relaxations, and any other method is a single point on those of r²SCAN+rVV10. The gap counts a defect's level. The nearest checks against measurements follow. The HSE06 gap, against a film of Hf0.5Zr0.5O2: 6% too high on 1 value (mark 10%). This met our marks."], "members": [{"member": "Al", "note": "The polar phase isn't kept in r²SCAN.", "r²SCAN+rVV10": 2.76, "PBEsol": 2.4, "LDA": 2.22, "HSE06": 3.8}, {"member": "Sc", "r²SCAN+rVV10": 2.72, "r²SCAN": 2.76, "PBEsol": 2.36, "LDA": 2.31, "HSE06": 3.74}, {"member": "Y", "r²SCAN+rVV10": 2.78, "r²SCAN": 2.82, "PBEsol": 2.41, "LDA": 2.37, "HSE06": 3.81}, {"member": "La", "r²SCAN+rVV10": 2.87, "r²SCAN": 2.9, "PBEsol": 2.5, "LDA": 2.44, "HSE06": 3.9}], "agreement": {"margin": 0.03, "all methods": {"on_each_member's_sign": {"agree": 4, "disagree": 0}, "on_each_pair's_order": {"agree": 4, "disagree": 1, "too_close_to_tell": 1}}, "PBEsol against r²SCAN+rVV10": {"on_each_member's_sign": {"agree": 4, "disagree": 0}, "on_each_pair's_order": {"agree": 5, "disagree": 0, "too_close_to_tell": 1}, "mean_difference": -0.365, "mean_absolute_difference_as_percent_of_the_mean_size": 13.1, "mean_absolute_difference_in_changes_between_members_as_percent_of_their_mean_size": 8.5}, "LDA against r²SCAN+rVV10": {"on_each_member's_sign": {"agree": 4, "disagree": 0}, "on_each_pair's_order": {"agree": 4, "disagree": 1, "too_close_to_tell": 1}, "mean_difference": -0.447, "mean_absolute_difference_as_percent_of_the_mean_size": 16.1, "mean_absolute_difference_in_changes_between_members_as_percent_of_their_mean_size": 87.2}, "HSE06 against r²SCAN+rVV10": {"on_each_member's_sign": {"agree": 4, "disagree": 0}, "on_each_pair's_order": {"agree": 5, "disagree": 0, "too_close_to_tell": 1}, "mean_difference": 1.03, "mean_absolute_difference_as_percent_of_the_mean_size": 37.0, "mean_absolute_difference_in_changes_between_members_as_percent_of_their_mean_size": 12.8}, "r²SCAN against r²SCAN+rVV10": {"on_each_member's_sign": {"agree": 3, "disagree": 0}, "on_each_pair's_order": {"agree": 3, "disagree": 0}, "mean_difference": 0.0367, "mean_absolute_difference_as_percent_of_the_mean_size": 1.3, "mean_absolute_difference_in_changes_between_members_as_percent_of_their_mean_size": 6.7}}}, {"quantity": "the barrier to uniform reversal by the tetragonal structure, in meV per formula unit", "methods_and_checks": ["DFT, from structures that the learned potential PET-MAD proposed. Each semilocal functional has its own relaxations, and any other method is a single point on those of r²SCAN+rVV10. A barrier is its top over the starting state, so it leaves out the larger climb from any lower structure on the way. Barriers have no measured values. The nearest checks against measurements follow, for r²SCAN+rVV10. The steepest slope of a uniform reversal's energy against its polarisation, on the route where it's least, against the coercive fields along c of (111) HfO2 films with Ce, Y or Zr: 7.7 times as large on 5 values (mark 50%). This missed our marks. Films switch by nuclei and moving walls."], "members": [{"member": "Al", "note": "No value, as the reversed state relaxed to a structure nearer to the tetragonal phase."}, {"member": "Sc", "r²SCAN+rVV10": 42.5, "r²SCAN": 36.9, "PBEsol": 42.8, "LDA": 43.8, "HSE06": 32.5}, {"member": "Y", "r²SCAN+rVV10": 28.0, "r²SCAN": 22.6, "PBEsol": 28.1, "LDA": 31.4, "HSE06": 20.1}, {"member": "La", "note": "Its own record lists a doubt. In r²SCAN, the reversed state of the route by the tetragonal structure relaxed to a structure nearer to the Pbcn phase.", "r²SCAN+rVV10": 11.2, "PBEsol": 11.8, "LDA": 15.5, "HSE06": 4.9}], "agreement": {"margin": 2.0, "all methods": {"on_each_member's_sign": {"agree": 3, "disagree": 0}, "on_each_pair's_order": {"agree": 3, "disagree": 0}}, "PBEsol against r²SCAN+rVV10": {"on_each_member's_sign": {"agree": 3, "disagree": 0}, "on_each_pair's_order": {"agree": 3, "disagree": 0}, "mean_difference": 0.333, "mean_absolute_difference_as_percent_of_the_mean_size": 1.2, "mean_absolute_difference_in_changes_between_members_as_percent_of_their_mean_size": 1.6}, "LDA against r²SCAN+rVV10": {"on_each_member's_sign": {"agree": 3, "disagree": 0}, "on_each_pair's_order": {"agree": 3, "disagree": 0}, "mean_difference": 3.0, "mean_absolute_difference_as_percent_of_the_mean_size": 11.0, "mean_absolute_difference_in_changes_between_members_as_percent_of_their_mean_size": 9.6}, "HSE06 against r²SCAN+rVV10": {"on_each_member's_sign": {"agree": 3, "disagree": 0}, "on_each_pair's_order": {"agree": 3, "disagree": 0}, "mean_difference": -8.07, "mean_absolute_difference_as_percent_of_the_mean_size": 29.6, "mean_absolute_difference_in_changes_between_members_as_percent_of_their_mean_size": 11.8}, "r²SCAN against r²SCAN+rVV10": {"on_each_member's_sign": {"agree": 2, "disagree": 0}, "on_each_pair's_order": {"agree": 1, "disagree": 0}, "mean_difference": -5.5, "mean_absolute_difference_as_percent_of_the_mean_size": 15.6, "mean_absolute_difference_in_changes_between_members_as_percent_of_their_mean_size": 1.4}}}, {"quantity": "the barrier to uniform reversal across the cation planes, in meV per formula unit", "methods_and_checks": ["DFT, from structures that the learned potential PET-MAD proposed. Each semilocal functional has its own relaxations, and any other method is a single point on those of r²SCAN+rVV10. A barrier is its top over the starting state, so it leaves out the larger climb from any lower structure on the way. Barriers have no measured values. The nearest checks against measurements follow, for r²SCAN+rVV10. The steepest slope of a uniform reversal's energy against its polarisation, on the route where it's least, against the coercive fields along c of (111) HfO2 films with Ce, Y or Zr: 7.7 times as large on 5 values (mark 50%). This missed our marks. Films switch by nuclei and moving walls."], "members": [{"member": "Al", "note": "The polar phase isn't kept in r²SCAN.", "r²SCAN+rVV10": 159.3, "PBEsol": 153.9, "LDA": 141.1, "HSE06": 193.7}, {"member": "Sc", "r²SCAN+rVV10": 160.6, "r²SCAN": 174.3, "PBEsol": 161.1, "LDA": 151.5, "HSE06": 193.4}, {"member": "Y", "r²SCAN+rVV10": 165.7, "r²SCAN": 178.5, "PBEsol": 162.5, "LDA": 156.2, "HSE06": 199.6}, {"member": "La", "r²SCAN+rVV10": 152.7, "r²SCAN": 167.0, "PBEsol": 151.0, "LDA": 149.2, "HSE06": 182.6}], "agreement": {"margin": 2.0, "all methods": {"on_each_member's_sign": {"agree": 4, "disagree": 0}, "on_each_pair's_order": {"agree": 3, "disagree": 1, "too_close_to_tell": 2}}, "PBEsol against r²SCAN+rVV10": {"on_each_member's_sign": {"agree": 4, "disagree": 0}, "on_each_pair's_order": {"agree": 4, "disagree": 0, "too_close_to_tell": 2}, "mean_difference": -2.45, "mean_absolute_difference_as_percent_of_the_mean_size": 1.7, "mean_absolute_difference_in_changes_between_members_as_percent_of_their_mean_size": 47.6}, "LDA against r²SCAN+rVV10": {"on_each_member's_sign": {"agree": 4, "disagree": 0}, "on_each_pair's_order": {"agree": 4, "disagree": 1, "too_close_to_tell": 1}, "mean_difference": -10.1, "mean_absolute_difference_as_percent_of_the_mean_size": 6.3, "mean_absolute_difference_in_changes_between_members_as_percent_of_their_mean_size": 110.4}, "HSE06 against r²SCAN+rVV10": {"on_each_member's_sign": {"agree": 4, "disagree": 0}, "on_each_pair's_order": {"agree": 5, "disagree": 0, "too_close_to_tell": 1}, "mean_difference": 32.8, "mean_absolute_difference_as_percent_of_the_mean_size": 20.5, "mean_absolute_difference_in_changes_between_members_as_percent_of_their_mean_size": 36.2}, "r²SCAN against r²SCAN+rVV10": {"on_each_member's_sign": {"agree": 3, "disagree": 0}, "on_each_pair's_order": {"agree": 3, "disagree": 0}, "mean_difference": 13.6, "mean_absolute_difference_as_percent_of_the_mean_size": 8.5, "mean_absolute_difference_in_changes_between_members_as_percent_of_their_mean_size": 11.5}}}, {"quantity": "the barrier on the lowest free path found, in meV per formula unit", "methods_and_checks": ["DFT, from structures that the learned potential PET-MAD proposed. Each semilocal functional has its own relaxations, and any other method is a single point on those of r²SCAN+rVV10. A barrier is its top over the starting state, so it leaves out the larger climb from any lower structure on the way. On a free path the rows of atoms needn't reverse in step, so its barrier depends on the cell's size. The main method is r²SCAN+rVV10. The other methods have only the saddle that is highest in the main one. Barriers have no measured values. The nearest checks against measurements follow, for r²SCAN+rVV10. The steepest slope of a uniform reversal's energy against its polarisation, on the route where it's least, against the coercive fields along c of (111) HfO2 films with Ce, Y or Zr: 7.7 times as large on 5 values (mark 50%). This missed our marks. Films switch by nuclei and moving walls."], "members": [{"member": "Al", "note": "No value, for a reason that its own record gives."}, {"member": "Sc", "r²SCAN+rVV10": 28.4, "r²SCAN": 24.2, "PBEsol": 27.5, "LDA": 31.0, "HSE06": 20.4}, {"member": "Y", "note": "Its own record lists a doubt. On the free path HSE06 has only a point at the r²SCAN+rVV10 top, and is much lower there. Its own top may lie elsewhere on that path and be higher.", "r²SCAN+rVV10": 18.8, "r²SCAN": 13.3, "PBEsol": 19.3, "LDA": 25.0, "HSE06": 10.2}, {"member": "La", "note": "Not every route had a reversed state to search towards. Its own record lists a doubt. In LDA no saddle was found near the free path's top, so it has no value there. In PET-MAD the free path passes through a structure 24 meV per formula unit below both polar states. The barrier that is given counts from the start, and the climb out of that structure is larger. On the free path HSE06 has only a point at the r²SCAN+rVV10 top, and is much lower there. Its own top may lie elsewhere on that path and be higher.", "r²SCAN+rVV10": 4.8, "r²SCAN": 2.1, "PBEsol": 5.2, "HSE06": 2.0}], "agreement": {"margin": 2.0, "all methods": {"on_each_member's_sign": {"agree": 2, "disagree": 0, "too_close_to_tell": 1}, "on_each_pair's_order": {"agree": 3, "disagree": 0}}, "r²SCAN against r²SCAN+rVV10": {"on_each_member's_sign": {"agree": 3, "disagree": 0}, "on_each_pair's_order": {"agree": 3, "disagree": 0}, "mean_difference": -4.13, "mean_absolute_difference_as_percent_of_the_mean_size": 23.8, "mean_absolute_difference_in_changes_between_members_as_percent_of_their_mean_size": 11.9}, "PBEsol against r²SCAN+rVV10": {"on_each_member's_sign": {"agree": 3, "disagree": 0}, "on_each_pair's_order": {"agree": 3, "disagree": 0}, "mean_difference": 0.0, "mean_absolute_difference_as_percent_of_the_mean_size": 3.5, "mean_absolute_difference_in_changes_between_members_as_percent_of_their_mean_size": 5.9}, "HSE06 against r²SCAN+rVV10": {"on_each_member's_sign": {"agree": 2, "disagree": 0, "too_close_to_tell": 1}, "on_each_pair's_order": {"agree": 3, "disagree": 0}, "mean_difference": -6.47, "mean_absolute_difference_as_percent_of_the_mean_size": 37.3, "mean_absolute_difference_in_changes_between_members_as_percent_of_their_mean_size": 24.6}, "LDA against r²SCAN+rVV10": {"on_each_member's_sign": {"agree": 2, "disagree": 0}, "on_each_pair's_order": {"agree": 1, "disagree": 0}, "mean_difference": 4.4, "mean_absolute_difference_as_percent_of_the_mean_size": 18.6, "mean_absolute_difference_in_changes_between_members_as_percent_of_their_mean_size": 37.5}}}, {"quantity": "the polarisation that reverses by the tetragonal structure, in μC/cm²", "methods_and_checks": ["DFT, from structures that the learned potential PET-MAD proposed. Each semilocal functional has its own relaxations, and any other method is a single point on those of r²SCAN+rVV10. The nearest checks against measurements follow, for r²SCAN+rVV10. The polarisation by the tetragonal route, against spontaneous ones inferred from Y-doped HfO2 films: 12% off on 3 values (mark 20%). This met our marks. That polarisation, against √3 times the remanent one of (111) HfO2 films with Ce, Y or Zr: 2.1 times as large on 5 values (mark 20%); the changes are 46% off; 2 of 2 go the right way. This missed our marks. A remanent value counts only the part of a film that is polar and switches."], "members": [{"member": "Al", "note": "No value, as the reversed state relaxed to a structure nearer to the tetragonal phase."}, {"member": "Sc", "r²SCAN+rVV10": 51.0, "r²SCAN": 48.1, "PBEsol": 51.5, "LDA": 54.7}, {"member": "Y", "r²SCAN+rVV10": 49.3, "r²SCAN": 46.2, "PBEsol": 49.8, "LDA": 52.8}, {"member": "La", "note": "Its own record lists a doubt. In r²SCAN, the reversed state of the route by the tetragonal structure relaxed to a structure nearer to the Pbcn phase.", "r²SCAN+rVV10": 40.1, "PBEsol": 40.5, "LDA": 47.7}], "agreement": {"margin": 0.3, "all methods": {"on_each_member's_sign": {"agree": 3, "disagree": 0}, "on_each_pair's_order": {"agree": 3, "disagree": 0}}, "PBEsol against r²SCAN+rVV10": {"on_each_member's_sign": {"agree": 3, "disagree": 0}, "on_each_pair's_order": {"agree": 3, "disagree": 0}, "mean_difference": 0.467, "mean_absolute_difference_as_percent_of_the_mean_size": 1.0, "mean_absolute_difference_in_changes_between_members_as_percent_of_their_mean_size": 0.9}, "LDA against r²SCAN+rVV10": {"on_each_member's_sign": {"agree": 3, "disagree": 0}, "on_each_pair's_order": {"agree": 3, "disagree": 0}, "mean_difference": 4.93, "mean_absolute_difference_as_percent_of_the_mean_size": 10.5, "mean_absolute_difference_in_changes_between_members_as_percent_of_their_mean_size": 37.6}, "r²SCAN against r²SCAN+rVV10": {"on_each_member's_sign": {"agree": 2, "disagree": 0}, "on_each_pair's_order": {"agree": 1, "disagree": 0}, "mean_difference": -3.0, "mean_absolute_difference_as_percent_of_the_mean_size": 6.0, "mean_absolute_difference_in_changes_between_members_as_percent_of_their_mean_size": 11.8}}}, {"quantity": "the polarisation that reverses across the cation planes, in μC/cm²", "methods_and_checks": ["DFT, from structures that the learned potential PET-MAD proposed. Each semilocal functional has its own relaxations, and any other method is a single point on those of r²SCAN+rVV10. The nearest checks against measurements follow, for r²SCAN+rVV10. The polarisation by the tetragonal route, against spontaneous ones inferred from Y-doped HfO2 films: 12% off on 3 values (mark 20%). This met our marks. That polarisation, against √3 times the remanent one of (111) HfO2 films with Ce, Y or Zr: 2.1 times as large on 5 values (mark 20%); the changes are 46% off; 2 of 2 go the right way. This missed our marks. A remanent value counts only the part of a film that is polar and switches."], "members": [{"member": "Al", "note": "The polar phase isn't kept in r²SCAN.", "r²SCAN+rVV10": 82.4, "PBEsol": 81.0, "LDA": 77.3}, {"member": "Sc", "r²SCAN+rVV10": 70.9, "r²SCAN": 72.9, "PBEsol": 70.6, "LDA": 69.7}, {"member": "Y", "r²SCAN+rVV10": 70.6, "r²SCAN": 74.0, "PBEsol": 70.4, "LDA": 69.5}, {"member": "La", "r²SCAN+rVV10": 74.3, "r²SCAN": 77.0, "PBEsol": 74.4, "LDA": 74.6}], "agreement": {"margin": 0.3, "all methods": {"on_each_member's_sign": {"agree": 4, "disagree": 0}, "on_each_pair's_order": {"agree": 5, "disagree": 0, "too_close_to_tell": 1}}, "PBEsol against r²SCAN+rVV10": {"on_each_member's_sign": {"agree": 4, "disagree": 0}, "on_each_pair's_order": {"agree": 5, "disagree": 0, "too_close_to_tell": 1}, "mean_difference": -0.45, "mean_absolute_difference_as_percent_of_the_mean_size": 0.7, "mean_absolute_difference_in_changes_between_members_as_percent_of_their_mean_size": 11.9}, "LDA against r²SCAN+rVV10": {"on_each_member's_sign": {"agree": 4, "disagree": 0}, "on_each_pair's_order": {"agree": 5, "disagree": 0, "too_close_to_tell": 1}, "mean_difference": -1.78, "mean_absolute_difference_as_percent_of_the_mean_size": 2.6, "mean_absolute_difference_in_changes_between_members_as_percent_of_their_mean_size": 42.0}, "r²SCAN against r²SCAN+rVV10": {"on_each_member's_sign": {"agree": 3, "disagree": 0}, "on_each_pair's_order": {"agree": 2, "disagree": 0, "too_close_to_tell": 1}, "mean_difference": 2.7, "mean_absolute_difference_as_percent_of_the_mean_size": 3.8, "mean_absolute_difference_in_changes_between_members_as_percent_of_their_mean_size": 37.8}}}]}